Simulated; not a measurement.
{"fragment": "CH3F", "formula": "CH3F", "face": "Ni₂Al₃(10-11)", "about": "Part of a network of reactions for the thermal atomic layer deposition of Ni2Al3 on itself. The slab was cut from the crystal at rev-vdW-DF2's lattice (a = 4.023, c = 4.895 Å), and is 8.5 Å thick, with its lowest 56% of atoms held and Al outermost. In rev-vdW-DF2 it had the lowest surface energy of 27 endings of 9 low-index faces that aren't polar, each in its smallest cell, at chemical potentials midway between those of the film's equilibria with its two neighbouring solids. In rev-vdW-DF2's tests of this slab with Cl, CO and an adatom, a finer k-mesh than the energies' moved an energy of adsorption by up to 0.01 eV (0.9%), a wider cell (where the site was the same) by 0.01 eV (0.9%), and more held layers by 0.04 eV (2.9%), where the percentages are of those energies' mean size.", "method": "Plane-wave PAW DFT. rev-vdW-DF2 made the structures and vibrations, from starts that learned potentials proposed, and r²SCAN+rVV10, optB88-vdW and RPBE are single points on those structures. optB88-vdW is close kin to rev-vdW-DF2, so their agreement shows little, and RPBE has no dispersion, so it binds large fragments too weakly. A star marks what is adsorbed. Each fragment is alone in its cell on a clean face, where a film that grows is crowded and rough. Energies are electronic, with no zero-point energy unless they say so. The slab is Al60Ni30, with its lowest 50 atoms held, in a cell of 1.21 nm² by 25 Å, with a dipole correction. Its k-mesh is 2×2 shifted for structures and 3×3 for energies, which are extrapolated from a Gaussian smearing of 0.2 eV. Each energy had a search for lower electronic states. rev-vdW-DF2's also tested for a magnet, and the other methods have spin only where it found one. Free molecules and solids were relaxed in rev-vdW-DF2 too, in cells and meshes of their own, and each method has one cutoff for them and the slab. Atoms count as bonded within 1.22 times the sum of their covalent radii plus 0.1 Å, and hollows of different stacking aren't told apart. Wavenumbers are with the slab held still, so by the reduced mass the stretch of a bond to one of its atoms is too low, by up to about half where that atom is much the lighter.", "search": "The learned potential PET-MAD relaxed 40 starts, which were made by docking it at random sites. It then tried 16 changes to the lowest. Another learned potential relaxed 96 more starts. DFT relaxed 4 of the proposed structures.", "known_errors": ["Against 9 binding energies of H, O and small molecules on Ru, Rh and Ir, derived from measurements, the mean absolute error was 0.33 eV (29% of the mean size) in rev-vdW-DF2, 0.49 (43%) in r²SCAN+rVV10, 0.33 (29%) in optB88-vdW and 0.29 (25%) in RPBE. In rev-vdW-DF2, all of them were too strong. RPBE's error is mostly that of NH₃ and two alkanes, which it binds too weakly or not at all. In rev-vdW-DF2, 7 differences between them of over 0.2 eV (0.61 on average) were 25% off, and 100% had the right sign. So rev-vdW-DF2 missed our pass mark (0.2 eV and 25%, with differences under 50% off and 85% right in sign). Trends between faces are barely tested. No measured case had a halogen, a precursor or a large ligand, or was on Mo or a compound.", "A random 75 early fragments were searched again, about three times as hard and from another seed. In rev-vdW-DF2 that found a state over 0.1 eV lower (3% of a mean formation energy) in 6 of them, by at most 0.8 eV. The larger ones among them had had about 50 to 65 starts on PET-MAD, where later ones have 112."], "adsorption_energy_eV": {"reaction": "CH3F(g) → CH3F*", "rev-vdW-DF2": -0.36, "r²SCAN+rVV10": -0.45, "optB88-vdW": -0.4, "RPBE": -0.01, "range": "0.44 eV, 144% of their mean size (0.09 eV without RPBE)", "signs": "too near zero to tell"}, "formation_energy_eV": {"reaction": "CH4(g) + HF(g) → CH3F* + H2(g)", "rev-vdW-DF2": 0.75, "r²SCAN+rVV10": 0.75, "optB88-vdW": 0.67, "RPBE": 1.2, "range": "0.53 eV, 63% of their mean size (0.08 eV without RPBE)", "signs": "agree"}, "desorption": {"about": "Whole, by detailed balance with an ideal gas, assuming that every collision sticks with no barrier, on 15 sites a nm². It may react sooner. The adsorbate's atoms vibrate harmonically on a rigid slab, with imaginary modes and those under 50 cm⁻¹ raised to that, which understates the entropy of what is loosely bound.", "°C": [200, 300, 400], "rev-vdW-DF2_zero_point_change_on_adsorbing_eV": 0.03, "free_energy_of_adsorption_at_10_Pa_eV": {"rev-vdW-DF2": [0.68, 0.88, 1.08], "r²SCAN+rVV10": [0.59, 0.8, 0.99], "optB88-vdW": [0.64, 0.84, 1.04]}, "log10_rate_constant_per_s": {"rev-vdW-DF2": [11.4, 11.8, 12.1], "r²SCAN+rVV10": [10.5, 11.1, 11.5], "optB88-vdW": [11.0, 11.5, 11.8], "range": [0.9, 0.7, 0.6]}, "unbound_at_this_structure_or_too_weakly_bound_for_a_rate_in": ["RPBE"]}, "in_rev-vdW-DF2": {"bonded": "F to 1 Al", "bonds_to_the_slab_Å": {"F5–Al(s)": [2.16]}, "own_bonds_Å": {"C1–H2": 1.1, "C1–H3": 1.1, "C1–H4": 1.09, "C1–F5": 1.44}, "bader_charge_e": -0.11, "bader_charges_e": {"C1": 0.45, "H2": 0.06, "H3": 0.06, "H4": 0.06, "F5": -0.73}, "work_function_eV": {"clean": 3.87, "with_it": 3.22}, "largest_move_of_a_slab_atom_Å": 0.11, "wavenumbers_cm-1": "14 61 69 91 120 177 869 1134 1134 1404 1418 1426 2966 3069 3086", "structure_Å": "C1 0.00 0.00 3.20; H2 0.23 -1.06 3.09; H3 -1.07 0.19 3.08; H4 0.40 0.43 4.12; F5 0.67 0.69 2.13; Al(s) 0.41 0.28 0.02"}, "run_times": ["a search for a fragment's poses with the learned potential PET-MAD (95 atoms): 191 s on 16 vCPUs (AMD EPYC).", "relaxations with a learned potential, and not DFT (95 atoms): 11 s on one shared H100.", "rev-vdW-DF2 relaxation of a slab, 5 runs (90 to 95 atoms): 31 to 495 s each on 16 vCPUs (AMD EPYC, Intel Xeon).", "rev-vdW-DF2 single point on a slab, with a search for lower electronic states, 3 runs (90 to 95 atoms): 43 to 650 s each on 16 vCPUs (AMD EPYC, Intel Xeon).", "r²SCAN+rVV10 single point on a slab, with a search for lower electronic states, 2 runs (90 to 95 atoms): 135 to 199 s each on 16 vCPUs (AMD EPYC, Intel Xeon).", "optB88-vdW single point on a slab, with a search for lower electronic states, 2 runs (90 to 95 atoms): 32 to 55 s each on 16 vCPUs (AMD EPYC).", "RPBE single point on a slab, with a search for lower electronic states, 2 runs (90 to 95 atoms): 38 to 42 s each on 16 vCPUs (AMD EPYC).", "rev-vdW-DF2 force constants of an adsorbate by finite differences in the DFT code (95 atoms): 1,449 s on 16 vCPUs (Intel Xeon)."]}